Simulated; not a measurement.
{"formula": "Sr2Bi2O2S3", "space_group": "C2/m", "property": "point defect", "of": {"defect": "S vacancy", "site": ["S", "4i", 0.3705, 0, 0.2865]}, "method": {"name": "DD-RSH-CAM supercell at one k-point, with the atoms held where r²SCAN left them after a search in PBEsol, and corrected for its size", "program": "VASP 6.6.1, with our DFT code for the band gap and the permittivities, and pydefect 0.10.1 for the correction", "known_error": "Seven anion vacancies' levels were 0.2 eV from measured ones on average."}, "notes": ["Only the nearest neighbours are listed, so longer bonds may be left out.", "In our tests on nine oxides of Zn, Cd or main-group metals, DD-RSH-CAM's gap was always wider than the measured one, by 0.7 eV on average. So this gap may be too wide, and levels may lie nearer one edge or both than is given.", "The remaining notes are on the crystal's structure and ground state.", "Without spin–orbit coupling, the gap in r²SCAN of a compound of Pb, Bi or Po can be far wider than the real one, as it is in PbTe and Bi₂Te₃.", "With spin–orbit coupling a gap in r²SCAN is usually too narrow, so it needn't be nearer the real one than the gap without."], "caution": "Some of these results are doubtful; see the notes after them.", "values": {"host_band_gap_eV": 2.27, "stable_charges": [2, 0, -2], "further_charges_may_be_stable": true, "transition_levels": [{"charges": "+2/0", "above_valence_band_eV": 1.4, "below_conduction_band_eV": 0.86}, {"charges": "0/-2", "above_valence_band_eV": 1.88, "below_conduction_band_eV": 0.38}]}, "structure": {"cell": {"a": 13.143, "b": 3.981, "c": 9.514, "beta": 124.19}, "sites": [["Sr", "4i", 0.0981, 0, 0.3913], ["Bi", "4i", 0.3079, 0, 0.8642], ["O", "4i", 0.313, 0, 0.6509], ["S", "2a", 0, 0, 0], ["S", "4i", 0.3705, 0, 0.2865]], "relaxed_in": "r²SCAN", "starting_structure": "a calculated one, made by putting other elements into a structure from the Materials Project or the Crystallography Open Database and relaxing it with the learned potential PET-OMat"}, "ground_state": {"method": "r²SCAN", "program": "our DFT code", "energy_above_hull_meV_per_atom": 0, "magnetic_order": "none"}, "notes_on_the_results": {"notes": ["Charges from +2 to −2 were calculated, in a supercell of 54 atoms whose images lie 10.0 Å apart. There, at one mean-value k-point, away from Γ, VASP relaxed 13 defect structures with PBEsol, and then, with r²SCAN, the best at each charge that the defect held. A relaxation stops, often at its first step in the second functional, once it is predicted to gain under 4 meV more in the first or 8 meV in the second, and that gain is counted. One that runs out of steps may have up to 50 meV left. The size correction (after Kumagai and Oba) uses a static permittivity of 12 to 109 by axis. Of two sites it is on the one that is lowest at a charge of +2, by 0.44 eV in PBEsol. Its other charges were started only there, and on another site its levels may differ.", "VASP then ran DD-RSH-CAM on five of the defect's structures and on the perfect cell, with the atoms held. Those are the states that were stable in r²SCAN or might become so, and the hybrid hasn't tested any other charge. The valence-band top is the perfect cell's highest level, moved by r²SCAN's step from its k-point to the true top, and the gap of 2.3 eV is DD-RSH-CAM's by our DFT code. These values leave out spin–orbit coupling, which narrows the ground state's gap by 0.47 eV. DD-RSH-CAM's share of exact exchange falls from 100% at short range to 14% at long range, which is the inverse of the crystal's electronic permittivity, and is half way between at 0.4 Å.", "As the Fermi level rises through the gap, the defect's charge seems to go from +2 to 0, then −2. (+2/0) lies 1.40 eV above the valence-band top and 0.86 eV below the conduction-band bottom. It takes more than one electron at once (negative U), and there the charge +1 lies 0.12 eV higher. (0/−2) lies 1.88 eV above the valence-band top and 0.38 eV below the conduction-band bottom. It takes more than one electron at once (negative U), and there the charge −1 lies 0.28 eV higher.", "Counting from the valence-band top, the study from r²SCAN's energies, in HSE06's gap of 2.1 eV, has (+2/0) at 1.14 eV; (0/−2) at 1.73 eV. That puts (+2/0) 0.94 eV and (0/−2) 0.35 eV below HSE06's conduction-band bottom.", "At a charge of +2, its 2 nearest Bi (at first 2.78 Å away) move about 0.15 Å outwards, and its 2 nearest Sr (at first 3.25 Å away) move about 0.1 Å outwards. At a charge of 0, its 2 nearest Bi (at first 2.78 Å away) move about 0.15 Å inwards, and its 2 nearest Sr (at first 3.25 Å away) move about 0.05 Å outwards. At a charge of −2, one S atom nearby moves 1.7 Å, to lie between two empty sites, and then has 4 Sr at 2.91 Å.", "The study in r²SCAN has these doubts, which the hybrid hasn't tested. A separate search, for the crystal's doping limits, found this defect lower, with a formation energy at the valence-band top of 3.24 eV at a charge of −1 and 4.64 eV at −2, though perhaps on another site. So a stable charge or a level may be missing or wrong here."]}, "run_times": {"this_property": ["Our DFT code, r²SCAN DFPT permittivity and Born charges with their ground state (9 atoms, 81 k-points, further k-points of its own for the field's response): 38 s on 16 vCPUs (AMD EPYC).", "Our DFT code, RPA@r²SCAN dielectric matrix at one q-point with its ground state (9 atoms, 3 k-points, 859 empty bands, 150 eV screening cutoff): 15 s on 16 vCPUs (AMD EPYC).", "Our DFT code, DD-RSH-CAM single point (9 atoms, 54 k-points): 35 s on 16 vCPUs (Intel Xeon).", "Our DFT code, DD-RSH-CAM's screened stand-in single point with band energies (9 atoms, 54 k-points, bands at 4 k-points): 72 s on 16 vCPUs (Intel Xeon).", "Our DFT code, r²SCAN single point (9 atoms, 48 k-points): 7 s on 4 vCPUs (AMD EPYC).", "Our DFT code, HSE06 single point with band energies (9 atoms, 54 k-points, bands at 4 k-points): 1.7 min on 16 vCPUs (Intel Xeon).", "Our DFT code, r²SCAN single point with band energies (9 atoms, 108 k-points, bands at 4 k-points): 9 s on 4 vCPUs (Intel Xeon 6975P-C).", "Our DFT code, r²SCAN DFPT Γ-point phonons, permittivity and Born charges with their ground state (9 atoms, 81 k-points, further k-points of its own for the field's response): 54 s on 16 vCPUs (AMD EPYC).", "Our DFT code, r²SCAN DFPT Γ-point phonons with their ground state (9 atoms, 300 k-points): 41 s on 16 vCPUs (AMD EPYC).", "pydefect, finite-size charge corrections, 18 runs: 2 to 3 s each on 4 vCPUs (AMD EPYC), summing to 44 s.", "Its runs, timed or not, include those on the perfect crystal, and the semilocal search for the defect's structures."]}}